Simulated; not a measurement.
{"formula": "Sc2WFe3", "space_group": "P6_3/mmc", "property": "plasma frequency and Fermi velocity", "method": {"name": "r²SCAN", "program": "The DFT code and BoltzTraP2 26.3.1", "known_error": "In our tests on 28 metals, its plasma frequencies missed the measured ones by 13% in the median and were mostly too high, most of all in the magnets Fe and FeSn, at 1.7 and 2.6 times the measured."}, "notes": ["BoltzTraP2 interpolated the bands from 630 irreducible k-points. The sums over the Fermi surface are at 300 K, without spin–orbit coupling. The plasma frequency is Drude's, unscreened. All electrons are taken to have one mean free path λ, which isn't calculated. Correlations that make electrons heavier are left out.", "These are the figures of the magnetic order that is given, and can change much with that order.", "The remaining notes are on the crystal's structure and ground state.", "r²SCAN puts the magnetic metals Cr, Fe and Co too low in energy beside many of their compounds, so one that has been made can seem unstable, most of all where that element is among its competing phases.", "r²SCAN can give a metal moments that are too large, or that the real one lacks, and can choose the wrong order."], "structure": {"cell": {"a": 5.118, "c": 8.109}, "sites": [["Sc", "4f", "1/3", "2/3", 0.0611], ["W", "2a", 0, 0, 0], ["Fe", "6h", 0.8278, 0.6556, 0.25]], "relaxed_in": "r²SCAN", "starting_structure": "a calculated one from the Alexandria database"}, "values": {"plasma_frequency_eV": 2.55, "rms_fermi_velocity_1e5_m_per_s": 2.08, "resistivity_times_mean_free_path_1e-16_ohm_m2": 17.4, "lowest_plasma_frequency_eV": 2.02, "highest_plasma_frequency_eV": 2.78, "resistivity_times_mean_free_path_along_best_axis_1e-16_ohm_m2": 15.3, "resistivity_times_mean_free_path_along_worst_axis_1e-16_ohm_m2": 23.9}, "ground_state": {"method": "r²SCAN", "program": "dft", "energy_above_hull_meV_per_atom": 102, "magnetic_order": "antiferromagnetic"}, "notes_on_the_results": {"notes": ["The plasma frequency is 2.78 eV in the ab plane and 2.02 along c, with a root mean square of 2.55. On their own k-mesh, these sums have 0.88 states per eV and atom at the Fermi level.", "The resistivity times λ is 15.3 × 10⁻¹⁶ Ω m² in the ab plane and 23.9 along c, with a harmonic mean of 17.4."]}, "run_times": {"this_property": ["r²SCAN single point with band energies, 8 runs (12 atoms, 600 k-points, spin-polarised): from 25 s (bands at 48 k-points) to 73 s (bands at 320 k-points) on 16 vCPUs (AMD EPYC), summing to 7.1 min.", "BoltzTraP2, band interpolation and Boltzmann transport, 4 runs (12 atoms, 16 bands): from 4 s (48 irreducible k-points) to 9 s (630 irreducible k-points) on 4 vCPUs (AMD EPYC), summing to 24 s.", "Together these used 1.9 vCPU-hours."]}}